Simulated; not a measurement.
{"formula": "Te", "space_group": "R-3", "property": "band gap under pressure", "method": {"name": "r²SCAN+rVV10, from cells of slightly less and more volume with the shape and atoms relaxed, at 0 K", "program": "dft", "known_error": "In our tests of r²SCAN on nine mostly stiff crystals without moments, the gap's dE/d ln V was on average 1.0 eV from the measured one and its dE/dP 7 meV per GPa, though a soft crystal's error per GPa can be many times that."}, "notes": ["Its molecules, chains or layers are only weakly bound to one another, so the modulus, and any slope per GPa, is rough.", "The slopes leave out spin–orbit coupling, which can change them.", "The remaining notes are on the crystal's structure and ground state.", "Without spin–orbit coupling, a narrow gap in r²SCAN+rVV10 of a compound of Sb, Te, Hg or Tl can be too wide as well as too narrow."], "structure": {"cell": {"a": 12.228, "c": 4.813}, "sites": [["Te", "18f", 0.0377, 0.2191, 0.1476]], "relaxed_in": "r²SCAN+rVV10", "starting_structure": "a calculated one from the Alexandria database"}, "values": {"gap_slope_with_pressure_meV_per_GPa": -221, "gap_slope_with_log_volume_eV": 4.14, "least_direct_gap_slope_with_log_volume_eV": 3.75, "hydrostatic_bulk_modulus_GPa": 18.8}, "measured": ["Measured on Te (P3121): bulk modulus 23 GPa (measurement temperature between 1 and 300 K).", "Measured on Te (P3121): bulk modulus 23.3 GPa (298 K).", "Measured on Te (hexagonal, P3121): bulk modulus 23.02 GPa.", "Measured on Te (P3121): pressure slope of the gap -201 meV/GPa (direct, from exponential fit to pressure dependence, photoconductivity).", "Measured on Te (P3121): pressure slope of the gap -190 meV/GPa.", "Measured on Te (trigonal, P3121): pressure slope of the gap -203.4 meV/GPa (same for light polarized parallel and perpendicular to c, optical absorption edge)."], "ground_state": {"method": "r²SCAN+rVV10", "program": "dft", "energy_above_hull_meV_per_atom": 27, "band_gap_eV": 0.59, "band_gap_with_spin_orbit_eV": 0.57, "magnetic_order": "none"}, "notes_on_the_results": {"notes": ["With 2% less and more volume (steps of 0.02 in ln V), and the shape and atoms relaxed, the pressure changes by +0.41 and −0.34 GPa, which is a bulk modulus of 18.8 GPa. Each 1% of volume changes a by 0.12% and c by 0.75%.", "The r²SCAN+rVV10 gap changes by −80 meV when squeezed and by +85 meV when stretched, so dE/d ln V is 4.14 eV and dE/dP is −220.9 meV per GPa.", "The least direct gap changes by −73 meV when squeezed and by +77 meV when stretched, so its dE/d ln V is 3.75 eV and its dE/dP is −200.0 meV per GPa.", "The remaining notes are on the crystal's structure and ground state.", "The crystal lies 27 meV per atom above another structure of this formula, a measured one (COD 9008580) in space group P3_221, whose strongest bonds, judged by their lengths, form chains."]}, "run_times": {"this_property": ["r²SCAN+rVV10 relaxation in a fixed cell, 5 runs (6 atoms, 200 k-points): from 7 s (4 steps) to 12 s (3 steps) on 16 vCPUs (AMD EPYC), summing to 45 s.", "r²SCAN+rVV10 single point with band energies, 3 runs (6 atoms, 112 k-points, bands at 37 k-points): 11 s each on 4 vCPUs (AMD EPYC), summing to 33 s.", "Together these used 14 vCPU-minutes."]}}